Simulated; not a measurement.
{"formula": "ZrSiTe", "space_group": "P4/nmm", "property": "vacancy", "of": {"defect": "Zr vacancy", "charge": 0}, "method": {"name": "r²SCAN+rVV10 supercell, relaxed in a fixed cell", "program": "dft", "known_error": "In 25 pure metals the vacancy's energy was 0.3 eV from the measured one on average and up to 1.1 eV off; no alloy or metallic compound was checked, and of magnetic compounds only two oxides, whose O vacancies were 0.3 and 0.9 eV too high."}, "notes": ["It is in a supercell of 48 atoms that repeats every 10.4 Å.", "In the compound the chemical potential of Zr is at most its element's, and wherever it is lower, the vacancy costs less by as much.", "The values leave out spin–orbit coupling."], "caution": "Some of these results are doubtful; see the notes after them.", "values": {"formation_energy_with_its_atom_put_in_its_element_eV": 4.99, "the_same_with_no_atom_moved_eV": 5.15, "element_as": "ω-Zr (space group P6/mmm, lower in r²SCAN+rVV10 than its usual form)", "change_of_net_moment_muB": 0.0}, "structure": {"origin_choice": 2, "cell": {"a": 3.683, "c": 9.877}, "sites": [["Zr", "2c", 0.25, 0.25, 0.2156], ["Si", "2a", 0.75, 0.25, 0], ["Te", "2c", 0.25, 0.25, 0.6485]], "relaxed_in": "r²SCAN+rVV10", "starting_structure": "a measured one from the Crystallography Open Database"}, "ground_state": {"method": "r²SCAN+rVV10", "program": "dft", "energy_above_hull_meV_per_atom": 0, "magnetic_order": "none"}, "notes_on_the_results": {"notes": ["The energy with no atom moved is rough, since it adds the gain by relaxing as found on the relaxation's coarser k-points.", "Relaxing moves the nearest atoms: 4 Si by 0.02 Å inwards; 4 Te by 0.04 Å inwards.", "The final run's finer k-points raised the vacancy's energy by 0.16 eV, which is included. A learned potential (PET-OMat) gave DFT its first guess, and found no other low minimum by pushing the atoms around this vacancy."]}, "run_times": {"this_property": ["The learned potential PET-OMat, relaxations of a supercell with a vacancy (47 atoms, 1 defect position): 26 s on 16 vCPUs (Intel Xeon).", "r²SCAN+rVV10 relaxation in a fixed cell, 2 runs (16 k-points): 18 s (47 atoms, 5 steps) and 21 s (48 atoms, 4 steps) on 16 vCPUs (AMD EPYC).", "r²SCAN+rVV10 single point, 4 runs (47 atoms): from 14 s (16 k-points) to 48 s (147 k-points) on 16 vCPUs (AMD EPYC), summing to 1.9 min.", "r²SCAN+rVV10 single point, 2 runs (6 atoms): 5 s (128 k-points) and 11 s (1,176 k-points) on 4 vCPUs (AMD EPYC).", "Together these used 49 vCPU-minutes.", "Its runs, timed or not, include those on the perfect crystal, but not any shared ones behind its element's energy."]}}